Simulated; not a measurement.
{"formula": "Ru2MoSi", "space_group": "P4/mmm", "property": "optical response and colour of a metal", "method": {"name": "r²SCAN", "program": "dft", "known_error": "In our tests on 21 metals, its reflectance near 633 nm missed the measured one by 4 percentage points in the median, but by 19 to 28 in copper, TiN and AuAl₂, and in an earlier test by 38 in VN."}, "notes": ["The spectrum is that of independent particles, without local fields or spin–orbit coupling. The free electrons' damping isn't calculated, but taken as 0.1 eV. The transitions between bands are smeared by 0.1 eV, and their lifetimes, which would smooth peaks and dips, are left out.", "A reflectance is a flat surface's at normal incidence, and the colour is that of its mirror reflection in daylight. They and ε are means over polarisations. The film is free-standing and has that mean ε, and the sunlight is AM1.5G. The sphere is far smaller than the wavelength, and a value for a range is a mean over photon energy. The dip is the lowest clear local minimum from 390 to 750 nm, and its place is only rough.", "The lowest plasmon is taken as the first energy at which ε₁ rises through zero with an ε₂ under 2, or under 5 if that zero is sharp."], "structure": {"cell": {"a": 2.859, "c": 6.566}, "sites": [["Ru", "2g", 0, 0, 0.2818], ["Mo", "1c", 0.5, 0.5, 0], ["Si", "1d", 0.5, 0.5, 0.5]], "relaxed_in": "r²SCAN", "starting_structure": "a calculated one from the Alexandria database"}, "values": {"unscreened_plasma_energy_of_free_electrons_eV": 6.31, "least_unscreened_plasma_energy_over_polarisations_eV": 4.21, "polarisation_of_plasmon_and_onset": "across c", "lowest_plasmon_eV": null, "interband_onset_eV": null, "reflectance_percent": {"450 nm": 55, "550 nm": 61, "633 nm": 58, "650 nm": 57}, "permittivity_at_633_nm": {"ε1": 14, "ε2": 34}, "dip_in_reflectance": {"wavelength_nm": 440, "reflectance_percent": 55}, "interband_ε2": {"0.5 eV": 18, "0.75 eV": 19, "1 eV": 18, "1.25 eV": 17, "1.5 eV": 23, "2 eV": 34, "3 eV": 25, "5 eV": 11}, "colour_CIELAB": {"L*": 82, "a*": -3, "b*": 3, "C*": 4}, "sunlight_absorbed_by_an_opaque_piece_percent": 40, "daylight_through_a_10_nm_film_percent": 12, "width_of_hyperbolic_range_eV": 0.0, "absorption_of_a_small_sphere_in_water_um2_per_um3": {"400 to 700 nm": 8.6, "700 to 1350 nm": 4.2}, "mean_interband_ε2_from_800_to_2500_nm": 19}, "ground_state": {"method": "r²SCAN", "program": "dft", "energy_above_hull_meV_per_atom": 0, "magnetic_order": "none"}, "notes_on_the_results": {"notes": ["The free electrons' plasma energy is 6.31 eV (7.1 across c and 4.2 along c). The plasmon is given for light polarised across c, where the crystal conducts best. That polarisation's ε₁ first rises through zero at 1.30 eV, but with an ε₂ of 21 that is too damped to count as a plasmon. That polarisation has no plasmon up to 24 eV.", "Up to 8 eV, the mean ε₂ of the transitions between bands has a local peak of 35 at 2.1 eV. For light polarised across c, the ε₂ of the transitions between bands is already over 1 at 0.3 eV, the lowest energy that is looked at, so no onset is given.", "At 633 nm, depending on the polarisation, it reflects 57% across c and 60% along c, a contrast of 3 points.", "The absorption of a small sphere of it in water has no strong, clear peak between 0.5 and 5 eV, but rises to 47 μm² per μm³ by 5 eV. The sphere's plasmon needs ε₁ near −3.5 and a small ε₂.", "From 0.75 eV to 1.29 eV, ε₁ is negative for one polarisation and positive for another, and that is the widest of several such stretches. But to count as hyperbolic it has to be larger in size than ε₂ in both, and no such range is 0.05 eV wide. Within that stretch it comes nearest at 0.98 eV, where ε is −26 + 26i across c and 16 + 16i along c."]}, "run_times": {"this_property": ["r²SCAN single point with independent-particle optics (4 atoms, 1,152 k-points, 33 empty bands): 6.7 min on 4 vCPUs (AMD EPYC)."]}}